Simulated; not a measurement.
{"formula": "Sc5Zn4Al", "space_group": "P4/mmm", "property": "electric field gradients and quadrupole couplings", "method": {"name": "r²SCAN", "program": "dft", "known_error": "In our tests on 74 crystals, 83 quadrupole couplings of various elements lay typically 10% from the measured ones, and within 25% four times in five, though small ones can be far off."}, "notes": ["The gradients are for atoms at rest. Vzz is the tensor's principal value of largest size. A coupling is the size of eQVzz/h, for the isotope's tabulated quadrupole moment Q (Stone, IAEA, INDC(NDS)-0833, 2021). A site's number counts its element's sites in the structure's order."], "caution": "Some of these results are doubtful; see the notes after them.", "values": {"sites": {"Sc1": {"Vzz_1e21_V_per_m2": 0.03}, "Sc2": {"Vzz_1e21_V_per_m2": 0.01}, "Sc3": {"Vzz_1e21_V_per_m2": 0.06, "asymmetry": 0.0, "isotope": "45Sc", "quadrupole_coupling_size_MHz": 0.312, "highest_NQR_line_MHz": 0.067}, "Zn1": {"Vzz_1e21_V_per_m2": -0.19, "asymmetry": 0.0, "isotope": "67Zn", "quadrupole_coupling_size_MHz": 0.554, "highest_NQR_line_MHz": 0.166}, "Zn2": {"Vzz_1e21_V_per_m2": 0.85, "asymmetry": 0.0, "isotope": "67Zn", "quadrupole_coupling_size_MHz": 2.5, "highest_NQR_line_MHz": 0.749}, "Al": {"Vzz_1e21_V_per_m2": -0.85, "asymmetry": 0.0, "Vzz_axis": "along c", "isotope": "27Al", "quadrupole_coupling_size_MHz": 3.02, "highest_NQR_line_MHz": 0.907}}}, "structure": {"cell": {"a": 3.333, "c": 16.769}, "sites": [["Sc", "1a", 0, 0, 0], ["Sc", "2g", 0, 0, 0.1985], ["Sc", "2g", 0, 0, 0.3954], ["Zn", "2h", 0.5, 0.5, 0.0997], ["Zn", "2h", 0.5, 0.5, 0.2973], ["Al", "1d", 0.5, 0.5, 0.5]], "relaxed_in": "r²SCAN", "starting_structure": "a calculated one from the Alexandria database"}, "ground_state": {"method": "r²SCAN", "program": "dft", "energy_above_hull_meV_per_atom": 0, "magnetic_order": "none"}, "notes_on_the_results": {"notes": ["By Löwdin's projections, Al's p orbital along the axis of Vzz holds 1.04 electrons, and the two across it 0.86 each on average. These counts move charge from anions to cations, so they compare only between sites with like neighbours, and to about 0.03 electron. In our tests an imbalance of under 0.2 electron followed the gradient poorly.", "At Sc1, Sc2, Sc3, Zn1 and Zn2, a coarser mesh of k-points may change the gradient by up to a quarter, or by 0.04 × 10²¹ V/m² where it is small.", "At Sc1 the asymmetry comes out as 0.00, and 45Sc's coupling and highest NQR line as 0.183 and 0.039 MHz. Only Vzz is given as a value, and it shows only that the gradient is near zero, since in a metal so small a one may be mostly the k-mesh's noise.", "At Sc2 the asymmetry comes out as 0.00, and 45Sc's coupling and highest NQR line as 0.04 and 0.008 MHz. Only Vzz is given as a value, and it shows only that the gradient is near zero, since in a metal so small a one may be mostly the k-mesh's noise."]}, "run_times": {"this_property": ["r²SCAN single point with electric field gradients (10 atoms, 2,166 k-points): 15 s on 16 vCPUs (AMD EPYC).", "r²SCAN single point with electric field gradients (10 atoms, 1,024 k-points): 34 s on 4 vCPUs (AMD EPYC).", "r²SCAN single point (10 atoms, 484 k-points): 25 s on 4 vCPUs (AMD EPYC).", "Together these used 7.9 vCPU-minutes."]}}